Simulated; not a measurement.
{"formula": "C8H8O4Zn", "space_group": "P-1", "property": "one free layer's structure and bands, and the energy to peel it off the crystal", "method": {"name": "r²SCAN+rVV10, with HSE06 for the gap that is marked so", "program": "dft", "known_error": "In our tests its exfoliation energies lay within the wide scatter of measurements for three crystals and 35% under the one measurement for a fourth, the gaps of 11 monolayers were on average a fifth narrower than tunnelling spectra give on a substrate (which itself narrows them), and the ionisation energies of three dichalcogenides were within 0.15 eV of the usual values on a substrate, so that with the narrow gaps their affinities came out 0.4 to 0.6 eV too large, while wide-gap BN's ionisation energy was 1.5 eV too small. Those tests were all without HSE06."}, "notes": ["Here k is in the reciprocal vectors of the layer's cell.", "The layer's values leave out spin–orbit coupling.", "The shortest contact between the crystal's layers is H–H.", "The layer was relaxed with about 14 Å of vacuum between its images, keeping its symmetry, and wasn't tested for distortions or unstable vibrations. Its cell is converged to about 0.3% by its stress, with any steps made between relaxations in fixed cells.", "The space group and the ground state are the bulk crystal's, as are the sizes of the errors in the later notes, though their warnings about the method hold for the layer too.", "The remaining notes are on the crystal's structure and ground state.", "The gap in r²SCAN+rVV10 is typically 20 to 30% too narrow, by our tests."], "caution": "Some of these results are doubtful; see the notes after them.", "values": {"exfoliation_energy_meV_per_Å2": 11.6, "exfoliation_energy_meV_per_atom": 9, "layer_band_gap_eV": 5.2, "layer_gap_is_direct": null, "layer_least_direct_gap_eV": 5.24, "layer_least_direct_gap_at": "k = (0, 0.5)", "layer_band_gap_hse06_eV": 5.7, "layer_ionisation_energy_eV": 5.9, "layer_electron_affinity_eV": 0.7, "layer_magnetic_order": "none", "layer_thickness_between_outermost_nuclei_Å": 12.26, "layer_strain_when_freed_percent": {"least": -1.0, "greatest": 1.1}, "layer_spacing_in_the_crystal_Å": 12.36, "shortest_contact_between_layers_Å": 2.16}, "structure": {"free_layer": {"layer_group_in_its_standard_setting": "p-1", "cell": {"a": 4.807, "b": 6.617, "gamma": 94.93}, "columns": ["element", "x", "y", "height_Å"], "atoms": [["Zn", 0.7779, 0.8373, -0.96], ["Zn", 0.2222, 0.1627, 0.96], ["H", 0.6456, 0.5369, -6.13], ["H", 0.552, 0.1753, -5.97], ["H", 0.2756, 0.697, -4.581], ["H", 0.1709, 0.0496, -4.418], ["H", 0.6224, 0.7325, -4.027], ["H", 0.9899, 0.3546, -3.693], ["H", 0.4726, 0.0882, -3.43], ["H", 0.5605, 0.4645, -2.421], ["H", 0.4395, 0.5355, 2.421], ["H", 0.5274, 0.9118, 3.43], ["H", 0.0101, 0.6454, 3.693], ["H", 0.3776, 0.2675, 4.027], ["H", 0.8291, 0.9504, 4.418], ["H", 0.7244, 0.303, 4.581], ["H", 0.448, 0.8247, 5.97], ["H", 0.3544, 0.4631, 6.13], ["C", 0.5342, 0.4716, -5.266], ["C", 0.4801, 0.2712, -5.182], ["C", 0.4509, 0.6161, -4.216], ["C", 0.3261, 0.1667, -4.043], ["C", 0.1777, 0.3158, -3.17], ["C", 0.3699, 0.5065, -2.899], ["C", 0.234, 0.6523, -1.993], ["C", 0.0875, 0.2069, -1.893], ["C", 0.9125, 0.7931, 1.893], ["C", 0.766, 0.3477, 1.993], ["C", 0.6301, 0.4935, 2.899], ["C", 0.8223, 0.6842, 3.17], ["C", 0.6739, 0.8333, 4.043], ["C", 0.5491, 0.3839, 4.216], ["C", 0.5199, 0.7288, 5.182], ["C", 0.4658, 0.5284, 5.266], ["O", 0.8737, 0.0822, -1.955], ["O", 0.9701, 0.6359, -1.954], ["O", 0.3766, 0.7903, -1.362], ["O", 0.2385, 0.2423, -0.877], ["O", 0.7615, 0.7577, 0.877], ["O", 0.6234, 0.2097, 1.362], ["O", 0.0299, 0.3641, 1.954], ["O", 0.1263, 0.9178, 1.955]], "relaxed_in": "r²SCAN+rVV10"}, "bulk_crystal": {"cell": {"a": 4.835, "b": 6.562, "c": 12.778, "alpha": 98.78, "beta": 101, "gamma": 94}, "sites": [["Zn", "2i", 0.2371, 0.3123, 0.4198], ["H", "2i", 0.0391, 0.103, 0.6959], ["H", "2i", 0.0447, 0.8905, 0.8324], ["H", "2i", 0.1097, 0.1598, 0.9972], ["H", "2i", 0.1678, 0.5103, 0.7668], ["H", "2i", 0.1996, 0.5136, 0.9742], ["H", "2i", 0.4127, 0.9384, 0.8785], ["H", "2i", 0.3402, 0.7543, 0.2013], ["H", "2i", 0.5084, 0.5789, 0.8474], ["C", "2i", 0.184, 0.1924, 0.9257], ["C", "2i", 0.2234, 0.0101, 0.8455], ["C", "2i", 0.2341, 0.3887, 0.9132], ["C", "2i", 0.2489, 0.0736, 0.7364], ["C", "2i", 0.3395, 0.4512, 0.8192], ["C", "2i", 0.3469, 0.8969, 0.6665], ["C", "2i", 0.4516, 0.27, 0.7541], ["C", "2i", 0.4895, 0.3348, 0.6489], ["O", "2i", 0.1786, 0.7427, 0.6155], ["O", "2i", 0.2954, 0.2711, 0.567], ["O", "2i", 0.2929, 0.5448, 0.3482], ["O", "2i", 0.3914, 0.0918, 0.3346]], "relaxed_in": "r²SCAN+rVV10", "starting_structure": "a measured one from the Crystallography Open Database"}}, "ground_state": {"method": "r²SCAN+rVV10", "program": "dft", "energy_above_hull_meV_per_atom": 151, "magnetic_order": "none"}, "notes_on_the_results": {"notes": ["The layer's gap comes out indirect, with its valence top at k = (0, 0.5) and its conduction bottom at a point near k = (0.05, −0.13), but by under 0.1 eV, too little for the method to settle.", "In HSE06, by the DFT code, at the same positions and without spin–orbit coupling, the layer's gap is 5.70 eV, direct or nearly so. The crystal's gap in HSE06 is 5.64 eV."]}, "run_times": {"this_property": ["r²SCAN+rVV10 single point, 13 runs (42 atoms): from 10 s (20 k-points, cell with vacuum) to 18 s (60 k-points) on 16 vCPUs (AMD EPYC), summing to 2.6 min.", "r²SCAN+rVV10 relaxation in a fixed cell, 8 runs (42 atoms): from 21 s (20 k-points, cell with vacuum, 8 steps) to 32 s (60 k-points, 10 steps) on 16 vCPUs (AMD EPYC), summing to 3.5 min.", "r²SCAN+rVV10 single point with band energies, 3 runs (42 atoms, 20 k-points, cell with vacuum): from 18 s (bands at 15 k-points) to 32 s (bands at 66 k-points) on 16 vCPUs (AMD EPYC), summing to 73 s.", "HSE06 single point with band energies (42 atoms, 12 k-points, bands at 3 k-points, cell with vacuum): 32 s on 32 vCPUs (AMD EPYC).", "HSE06 single point with band energies (42 atoms, 18 k-points, bands at 1 k-point): 27 s on 16 vCPUs (AMD EPYC).", "Together these used 2.4 vCPU-hours."]}}